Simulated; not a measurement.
{"formula": "CaLaIn2", "space_group": "P4/mmm", "property": "electric field gradients and quadrupole couplings", "method": {"name": "r²SCAN", "program": "dft", "known_error": "In our tests on 74 crystals, 83 quadrupole couplings of various elements lay typically 10% from the measured ones, and within 25% four times in five, though small ones can be far off."}, "notes": ["The gradients are for atoms at rest. Vzz is the tensor's principal value of largest size. A coupling is the size of eQVzz/h, for the isotope's tabulated quadrupole moment Q (Stone, IAEA, INDC(NDS)-0833, 2021).", "Spin–orbit coupling is left out, which can move the gradients at and beside In. In our tests it moved some heavy elements' by next to nothing, and Bi's in Bi₂Se₃ by over half."], "caution": "Some of these results are doubtful; see the notes after them.", "values": {"sites": {"Ca": {"Vzz_1e21_V_per_m2": 0.62, "asymmetry": 0.0, "isotope": "43Ca", "quadrupole_coupling_size_MHz": 0.617, "highest_NQR_line_MHz": 0.132}, "La": {"Vzz_1e21_V_per_m2": -6.71, "asymmetry": 0.0, "isotope": "139La", "quadrupole_coupling_size_MHz": 33.4, "highest_NQR_line_MHz": 7.16}, "In": {"Vzz_1e21_V_per_m2": 4.36, "asymmetry": 0.17, "Vzz_axis": "at right angles to c", "isotope": "115In", "quadrupole_coupling_size_MHz": 81.3, "highest_NQR_line_MHz": 13.5}}}, "structure": {"cell": {"a": 5.481, "c": 4}, "sites": [["Ca", "1a", 0, 0, 0], ["La", "1c", 0.5, 0.5, 0], ["In", "2e", 0, 0.5, 0.5]], "relaxed_in": "r²SCAN", "starting_structure": "a calculated one from the Alexandria database"}, "ground_state": {"method": "r²SCAN", "program": "dft", "energy_above_hull_meV_per_atom": 18, "magnetic_order": "none"}, "notes_on_the_results": {"notes": ["By Löwdin's projections, In's p orbital along the axis of Vzz holds 0.76 electrons, and the two across it 0.75 each on average. These counts move charge from anions to cations, so they compare only between sites with like neighbours, and to about 0.03 electron. In our tests an imbalance of under 0.2 electron followed the gradient poorly.", "At Ca and La, a coarser mesh of k-points may change the gradient by up to a quarter, or by 0.04 × 10²¹ V/m² where it is small.", "The remaining notes are on the crystal's structure and ground state.", "The crystal's relaxation began in space group Cmmm with 4 atoms in the primitive cell, and ended within 0.03 Å of the higher symmetry of space group P4/mmm.", "Another structure of this formula, one built by analogy with a form of CaCeIn₂, in space group Fm-3m, lies 11 meV per atom below the crystal."]}, "run_times": {"this_property": ["r²SCAN single point with electric field gradients, 2 runs (4 atoms): 16 s (3,240 k-points) and 40 s (8,640 k-points) on 16 vCPUs (Intel Xeon).", "r²SCAN single point (4 atoms, 1,728 k-points): 37 s on 4 vCPUs (Intel Xeon).", "Together these used 17 vCPU-minutes."]}}